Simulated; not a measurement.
{"formula": "KEuPO4", "space_group": "Pnma", "property": "refractive index and optical absorption", "method": {"name": "r²SCAN by independent particles, moved to HSE06's gap, without excitons, local fields, phonons or spin–orbit coupling", "program": "dft", "known_error": "We have no test on magnets, and in our tests on 54 other crystals with direct gaps over 1.2 eV, it missed the refractive index measured below the gap by 3% on average."}, "notes": ["The onsets share the error of HSE06's gap. In our tests on three rock-salt chalcogenides of divalent europium, HSE06's gap was 1 to 1.5 eV narrower than the measured one, and we have no test on its other compounds.", "The remaining notes are on the crystal's structure and ground state.", "r²SCAN can make the volume of a compound of divalent Eu 5% too small.", "r²SCAN puts europium's filled 4f states too high, so the real gap may be much wider than r²SCAN's.", "r²SCAN can choose the wrong magnetic order, or give one to a crystal that really has none."], "caution": "Some of these results are doubtful; see the notes after them.", "values": {"refractive_index_at_long_wavelengths": 1.69, "electronic_permittivity": 2.85, "refractive_index_at_589_nm": 1.71, "refractive_index_at_589_nm_by_polarisation": {"along a": 1.72, "along b": 1.7, "along c": 1.71}, "birefringence_at_long_wavelengths": 0.015, "birefringence_at_589_nm": 0.016, "abbe_number": 42, "onset_of_direct_absorption_at_1_per_μm_eV": 4.12, "onset_above_band_gap_eV": 0.73, "onset_of_direct_absorption_at_10_per_μm_eV": 4.68, "direct_absorption_at_589_nm_per_μm": 0, "efficiency_of_an_ideal_solar_cell_0.5_μm_thick_by_direct_absorption_percent": 0.5}, "structure": {"cell": {"a": 7.335, "b": 5.539, "c": 9.638}, "sites": [["K", "4c", 0.1564, 0.25, 0.0845], ["Eu", "4c", -0.0024, 0.25, 0.6954], ["P", "4c", 0.2274, 0.25, 0.4167], ["O", "4c", 0.0175, 0.25, 0.4236], ["O", "4c", 0.306, 0.25, 0.5661], ["O", "8d", 0.2078, 0.5212, 0.8393]], "relaxed_in": "r²SCAN", "starting_structure": "a calculated one from the Materials Project"}, "ground_state": {"method": "r²SCAN", "program": "dft", "energy_above_hull_meV_per_atom": 0, "magnetic_order": "ferromagnetic", "kind_of_order_is_decided_in_this_method": false}, "notes_on_the_results": {"notes": ["Every transition is moved up by 2.15 eV, which makes the least direct gap 3.39 eV, as in HSE06. That is also its band gap.", "The transition across r²SCAN's least direct gap, at Γ, is weak: its Kane energy 2|p|²/m is 0.04 eV, as a mean over polarisations (0.09 along a, 0.02 along b and 0.02 along c). That is summed over the 6 transitions within about 0.03 eV of the lowest. No transition at that point up to 3.0 eV higher has a mean Kane energy of 1 eV.", "Direct absorption that is under 1 per μm, but can still matter in a thick piece, begins at the least direct gap of 3.39 eV.", "Some polarisation reaches 1 per μm at 3.87 eV, and at 4.37 eV all of them do, a spread of 0.49 eV. By axis, it is first reached at 3.87 eV along a, 4.15 eV along b and 4.37 eV along c.", "Up to 10 eV, the mean ε₂, smoothed by 0.1 eV, has peaks of 1.4 at 4.8 eV and 0.53 at 6.0 eV.", "The shift exceeds the gap that it corrects, so the strength of the absorption near the edge is uncertain. Where that absorption is strong, the index is uncertain too, even at long wavelengths. In a magnet one shift for all transitions is crude, and those within an ion's own shell, which colour many such crystals, are missing. r²SCAN misplaces the f levels of Eu, so the transitions from or to them are unreliable.", "The remaining notes are on the crystal's structure and ground state.", "Going by its formulas, the lowest mixture of competing phases holds more trivalent Eu than the crystal does. r²SCAN binds that ion too weakly, and so puts the crystal too low against that mixture.", "The magnetic order is undecided, since the lowest states are too close to rank with confidence.", "The gap depends on the order: in r²SCAN and on the same k-points, another state, with opposed spins and no net moment, has a gap that is 0.17 eV wider."]}, "run_times": {"this_property": ["HSE06 single point with band energies (28 atoms, 24 k-points, bands at 5 k-points, spin-polarised): 97 s on 16 vCPUs (AMD EPYC).", "r²SCAN single point with independent-particle optics, 2 runs (28 atoms, 96 k-points, spin-polarised): 74 s (1 k-point for the optics, 84 empty bands) and 17 min (132 empty bands, k·p interpolation between the k-points) on 16 vCPUs (AMD EPYC).", "Together these used 5.2 vCPU-hours."]}}